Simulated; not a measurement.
{"formula": "RbGeIO6", "space_group": "P312", "property": "Bader charges", "method": {"name": "r²SCAN, with Bader's analysis of the density", "program": "our DFT code", "known_error": "In our tests on over 100 crystals, our DFT code's and VASP's mean charges of an element differed by 0.01 e in the median, and by about 0.3 e at most, in perchlorates, where our DFT code's match a calculation with all the electrons."}, "notes": ["A Bader charge is not an oxidation state: in a salt it's usually smaller, and in an alloy it also counts how the atoms share the space.", "Our own script averages the atoms' charges, and gives any maximum of the density on a bond between two like atoms of a non-metal or metalloid to those atoms.", "The values leave out spin–orbit coupling.", "The remaining notes are on the crystal's structure and ground state.", "The gap in r²SCAN is typically 20 to 30% too narrow, by our tests."], "structure": {"cell": {"a": 5.035, "c": 6.434}, "sites": [["Rb", "1a", 0, 0, 0], ["Ge", "1d", "1/3", "2/3", 0.5], ["I", "1f", "2/3", "1/3", 0.5], ["O", "6l", 0.3835, 0.002, 0.6663]], "relaxed_in": "r²SCAN", "starting_structure": "a calculated one from the Materials Project"}, "values": {"mean_charges_e": {"Rb": 0.91, "Ge": 2.53, "I": 3.6, "O": -1.17}, "mean_basin_volumes_Å3": {"Rb": 27.0, "Ge": 6.2, "I": 8.7, "O": 15.2}}, "ground_state": {"method": "r²SCAN", "program": "our DFT code", "energy_above_hull_meV_per_atom": 19, "magnetic_order": "none"}, "notes_on_the_results": {"notes": ["The basins leave out 6% of the cell, where the density is under 0.001 electrons per bohr³."]}, "run_times": {"this_property": ["Our DFT code, r²SCAN single point with Bader charges (9 atoms, 294 k-points): 15 s on 4 vCPUs (AMD EPYC)."]}}